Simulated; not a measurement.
{"formula": "Na3Sc2PuSe6", "space_group": "C2/m", "property": "electric field gradients and quadrupole couplings", "method": {"name": "r²SCAN", "program": "dft", "known_error": "In our tests on 74 crystals, none a known magnet or with a U, 83 quadrupole couplings lay typically 10% from the measured ones, but small ones can be far off, and in four salts with nearly degenerate d orbitals Fe's Mössbauer splittings were mostly 1.6 to 3 times too large."}, "notes": ["The gradients are for atoms at rest. Vzz is the tensor's principal value of largest size. A coupling is the size of eQVzz/h, for the isotope's tabulated quadrupole moment Q (Stone, IAEA, INDC(NDS)-0833, 2021). A site's number counts its element's sites in the structure's order.", "Spin–orbit coupling is left out, which can move the gradients at and beside Pu. In our tests it moved some heavy elements' by next to nothing, and Bi's in Bi₂Se₃ by over half.", "The gradients are those of the magnetic state, whose order, uneven filling of the orbitals or slight distortion can give a site a gradient or an asymmetry that the structure's symmetry forbids. Where it makes a site's atoms differ, the largest is given. An NQR line leaves out the hyperfine field of that order, which would split it.", "The remaining notes are on the crystal's structure and ground state.", "A partly filled 5f shell has several states in r²SCAN, and a calculation can end in one that is up to 0.1 eV per atom above the lowest, with another gap and another ranking of the magnetic orders.", "r²SCAN puts the filled 5f levels of plutonium too high and the empty ones too low, so the real gap may be much wider than r²SCAN's.", "r²SCAN can choose the wrong magnetic order, or give one to a crystal that really has none."], "caution": "Some of these results are doubtful; see the notes after them.", "values": {"sites": {"Na1": {"Vzz_1e21_V_per_m2": -0.49, "asymmetry": 0.05, "Vzz_axis": "towards a neighbouring Se", "isotope": "23Na", "quadrupole_coupling_size_MHz": 1.24, "highest_NQR_line_MHz": 0.622}, "Na2": {"Vzz_1e21_V_per_m2": -0.27, "asymmetry": 0.91, "Vzz_axis": "at 42° to its shortest bond (to Se)", "isotope": "23Na", "quadrupole_coupling_size_MHz": 0.675, "highest_NQR_line_MHz": 0.381}, "Sc": {"Vzz_1e21_V_per_m2": 0.107, "asymmetry": 0.05, "isotope": "45Sc", "quadrupole_coupling_size_MHz": 0.571, "highest_NQR_line_MHz": 0.122}, "Pu": {"Vzz_1e21_V_per_m2": null}, "Se1": {"Vzz_1e21_V_per_m2": -3.05, "asymmetry": 0.16}, "Se2": {"Vzz_1e21_V_per_m2": -3.7, "asymmetry": 0.3}}}, "structure": {"cell": {"a": 6.977, "b": 12.16, "c": 7.271, "beta": 108.89}, "sites": [["Na", "2a", 0, 0, 0], ["Na", "4g", 0, 0.337, 0], ["Sc", "4h", 0, 0.1674, 0.5], ["Pu", "2d", 0, 0.5, 0.5], ["Se", "4i", 0.2242, 0, 0.724], ["Se", "8j", 0.2499, 0.3244, 0.7238]], "relaxed_in": "r²SCAN", "starting_structure": "a calculated one from the Alexandria database"}, "ground_state": {"method": "r²SCAN", "program": "dft", "energy_above_hull_meV_per_atom": 11, "magnetic_order": "ferromagnetic", "kind_of_order_is_decided_in_this_method": false}, "notes_on_the_results": {"notes": ["In 10²¹ V/m², Vzz comes out as +13.3 (asymmetry 0.12) at Pu. That isn't given as a value, since the f shell may be partly filled, and this calculation can't be relied on for which of its orbitals are filled.", "Where the asymmetry is near 1, Vzz's sign and axis say little.", "The remaining notes are on the crystal's structure and ground state.", "The ground state's moments on plutonium are the spins alone, without the orbital moments that spin–orbit coupling brings. The real moments on plutonium, and their order, may be quite different, or they may vanish.", "The magnetic order is undecided, since the lowest states are too close to rank with confidence.", "The gap depends on the order: in r²SCAN and on the same k-points, another state, with opposed spins and no net moment, has a gap that is 0.10 eV wider."]}, "run_times": {"this_property": ["r²SCAN single point with electric field gradients (12 atoms, 180 k-points, spin-polarised): 59 s on 16 vCPUs (Intel Xeon)."]}}